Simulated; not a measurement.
{"formula": "ScNi5Al4", "space_group": "P4/mmm", "property": "electric field gradients and quadrupole couplings", "method": {"name": "r²SCAN", "program": "our DFT code", "known_error": "In our tests on 74 crystals, 83 quadrupole couplings of various elements lay typically 10% from the measured ones, and within 25% four times in five, though small ones can be far off."}, "notes": ["The gradients are for atoms at rest. Vzz is the tensor's principal value of largest size. A coupling is the size of eQVzz/h, for the isotope's tabulated quadrupole moment Q (Stone, IAEA, INDC(NDS)-0833, 2021). A site's number counts its element's sites in the structure's order."], "caution": "Some of these results are doubtful; see the notes after them.", "structure": {"cell": {"a": 2.894, "c": 14.875}, "sites": [["Sc", "1a", 0, 0, 0], ["Ni", "1d", 0.5, 0.5, 0.5], ["Ni", "2h", 0.5, 0.5, 0.1238], ["Ni", "2h", 0.5, 0.5, 0.3121], ["Al", "2g", 0, 0, 0.2146], ["Al", "2g", 0, 0, 0.4056]], "relaxed_in": "r²SCAN", "starting_structure": "a calculated one from the Alexandria database"}, "values": {"sites": {"Sc": {"Vzz_1e21_V_per_m2": -3.18, "asymmetry": 0.0, "isotope": "45Sc", "quadrupole_coupling_size_MHz": 16.9, "highest_NQR_line_MHz": 3.63}, "Ni1": {"Vzz_1e21_V_per_m2": 0.38, "asymmetry": 0.0, "isotope": "61Ni", "quadrupole_coupling_size_MHz": 1.5, "highest_NQR_line_MHz": 0.751}, "Ni2": {"Vzz_1e21_V_per_m2": -1.92, "asymmetry": 0.0, "isotope": "61Ni", "quadrupole_coupling_size_MHz": 7.52, "highest_NQR_line_MHz": 3.76}, "Ni3": {"Vzz_1e21_V_per_m2": -0.54, "asymmetry": 0.0, "isotope": "61Ni", "quadrupole_coupling_size_MHz": 2.11, "highest_NQR_line_MHz": 1.05}, "Al1": {"Vzz_1e21_V_per_m2": 0.02}, "Al2": {"Vzz_1e21_V_per_m2": 0.11, "asymmetry": 0.0, "Vzz_axis": "along c", "isotope": "27Al", "quadrupole_coupling_size_MHz": 0.377, "highest_NQR_line_MHz": 0.113}}}, "ground_state": {"method": "r²SCAN", "program": "our DFT code", "energy_above_hull_meV_per_atom": 32, "magnetic_order": "none"}, "notes_on_the_results": {"notes": ["By Löwdin's projections, Al1's p orbital along the axis of Vzz holds 0.89 electrons, and the two across it 0.83 each on average; Al2's p orbital along the axis of Vzz holds 0.82 electrons, and the two across it 0.83 each on average. These counts move charge from anions to cations, so they compare only between sites with like neighbours, and to about 0.03 electron. In our tests an imbalance of under 0.2 electron followed the gradient poorly.", "The gradient at Ni1, Ni2 and Ni3 is less sure than the known error says. In our repeats of gradients over 0.3 × 10²¹ V/m² that passed our other checks, our DFT code's and VASP's sizes differed by over a quarter at 17 of 48 sites of Ni and 12 of 44 of Ir, against 4% of all others.", "At Sc, Ni1, Ni2 and Ni3, a coarser mesh of k-points may change the gradient by up to a quarter, or by 0.04 × 10²¹ V/m² where it is small.", "At Al1 the asymmetry comes out as 0.00, with Vzz along c, and 27Al's coupling and highest NQR line as 0.076 and 0.023 MHz. Only Vzz is given as a value, and it shows only that the gradient is near zero, since in a metal so small a one may be mostly the k-mesh's noise."]}, "run_times": {"this_property": ["Our DFT code, r²SCAN single point with electric field gradients (10 atoms, 3,136 k-points): 20 s on 16 vCPUs (AMD EPYC).", "Our DFT code, r²SCAN single point with electric field gradients (10 atoms, 1,452 k-points): 34 s on 4 vCPUs (AMD EPYC).", "Our DFT code, r²SCAN single point (10 atoms, 864 k-points): 30 s on 4 vCPUs (AMD EPYC).", "Together these used 9.6 vCPU-minutes."]}}